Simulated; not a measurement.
{"formula": "MnPd4Sn", "space_group": "C2/m", "property": "magnetic ground state among collinear orders", "method": {"name": "r²SCAN", "program": "dft", "known_error": "On metals of V to Ni other than oxides and halides in our tests, it told rightly whether a magnet has a net moment or is an antiferromagnet in 82 of 96, made strong magnets' net moments 14% too large on average, and gave moments to 13 of 22 that have no magnetic order. Its competing phases and elements may have used any of our builds. Put on one zero, their energies agreed within 0.13 meV per atom in nine of ten, but about one magnetic run in fifty ended in another state."}, "notes": ["The moments are spins alone, and a site's is that within a sphere whose radius is about 0.4 of its atom's shortest bond.", "A label such as Pd1 counts that element's sites, in the structure's order.", "The values with spin–orbit coupling rest on a further run, with no atom moved and the spins started along c. All the others leave it out.", "Plain r²SCAN's moments in the antiferromagnetic metals that we tested were about right where the measured ones are large, but 1 to 2 μB too high where those are about 2 μB or less. Plain r²SCAN also gives moments, small or large, to many metals that have no magnetic order."], "caution": "Some of these results are doubtful; see the notes after them.", "values": {"magnetic_order": "antiferromagnetic", "kind_of_order_is_decided_in_this_method": true, "net_moment_μB_per_formula_unit": 0.0, "site_moments_μB": {"Mn": [4.15, -4.15], "Pd1": [0.04, -0.04], "Pd2": [0.12, -0.12]}, "with_spin_orbit": {"sizes_of_spin_moments_μB": {"Mn": 4.15}}, "without_it_on_the_same_k_points": {"sizes_of_spin_moments_μB": {"Mn": 4.15}}, "list_of_orders": [{"order": "the ground state's order (spins opposed in none of the Mn–Mn pairs at 3.76 Å, all at 4.94 Å and none at 5.81 Å)", "energy_meV_per_magnetic_atom": -20}, {"order": "parallel spins", "energy_meV_per_magnetic_atom": 0}, {"order": "spins opposed in none of the Mn–Mn pairs at 3.76 Å, all at 4.94 Å and all at 5.81 Å", "energy_meV_per_magnetic_atom": 2.9}, {"order": "spins opposed in half of the Mn–Mn pairs at 3.76 Å, 1/4 at 4.94 Å and none at 5.81 Å", "energy_meV_per_magnetic_atom": 27}, {"order": "spins opposed in all of the Mn–Mn pairs at 3.76 Å, half at 4.94 Å and all at 5.81 Å", "energy_meV_per_magnetic_atom": 47}]}, "structure": {"cell": {"a": 8.998, "b": 3.794, "c": 5.812, "beta": 108.23}, "sites": [["Mn", "2a", 0, 0, 0], ["Pd", "4i", 0.3346, 0, 0.1631], ["Pd", "4i", 0.3398, 0, 0.6739], ["Sn", "2c", 0, 0, 0.5]], "relaxed_in": "r²SCAN", "starting_structure": "a calculated one from the Alexandria database"}, "ground_state": {"method": "r²SCAN", "program": "dft", "energy_above_hull_meV_per_atom": 57}, "notes_on_the_results": {"notes": ["By their coarse meshes of k-points, the list's energies can be several meV off.", "Spins are parallel out to 3.79 Å, and opposed in all of the Mn–Mn pairs at 4.88 Å and in none at 5.81 Å. The spins form alternating (100) layers, 4.3 Å apart.", "This is the lowest state found from seven collinear starts. The list's distances and energies, per Mn, are from rougher runs with fewer k-points, on the structure relaxed from parallel spins. With the two compared states relaxed and with the full k-points, this state lies 23 meV per Mn below parallel spins. The list leaves out further states, from +31 up."]}}